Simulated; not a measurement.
{"formula": "RbBa4F10", "space_group": "I4/mmm", "property": "orbital make-up of the electronic states", "method": {"name": "r²SCAN, with Löwdin's projections of the states", "program": "our DFT code", "known_error": "In our tests on 61 crystals, our DFT code and VASP agreed within 0.05 eV on a centre and 1 point on a share nine times in ten, but another choice of orbitals often changes a share by 10 to 60% of itself, and typically moves a centre by 0.1 eV, or by 0.3 for an early metal's d and 0.7 for a metal's p."}, "notes": ["Our DFT code projects the states on free atoms' orbitals, made orthogonal by Löwdin's method, and our own script averages over energy, so counts and shares are approximate.", "A shell's centre is the mean energy of the middle 80% of its filled states, over all its element's atoms, and its marks are the means around their 10% and 90% points. Its count includes its share of the bonds, so a formally empty shell has one too.", "What a shell has below the lowest energy that is counted, as in the 2s bands of N, O and F, is left out, so its count can be short.", "Energies are from the Fermi level, and states are counted down to −12 eV, or −17 for Rb 4p and Ba 5p. A shell may have gaps between its marks, so its centre is a mean and needn't be a level. Weight in a distant band can pull a mark far out, and the centre too.", "Densities of states are of both spins, and are converged to about 5%, except beside narrow peaks and in dips. Those at the Fermi level are averaged over about 0.1 eV, so beside a steep edge they take in its tail.", "The empty d shell of Rb isn't projected on, though those of Ca, Sr and Ba are. So the other atoms' figures take in part of that weight, and can read up to about a fifth higher than they would beside one of those three.", "The rest of the states lies in shells that aren't named, such as most elements' outer s, or in no orbital, as between the atoms. Most metals' empty p shells aren't projected on, so their neighbours' counts and shares take in part of that weight.", "The empty d shell of Ba is projected on for the shares, and not for the counts.", "The d shell of Ba is wide enough to take in part of the neighbours' states, so its weight at the Fermi level can be too high.", "These states are calculated without spin–orbit coupling, which would split Ba 5p and Rb 4p.", "The remaining notes are on the crystal's structure and ground state.", "r²SCAN can give a metal moments that are too large, or that the real one lacks, and can choose the wrong order."], "caution": "The crystal's structure or ground state is in some doubt; see the notes after the results.", "values": {"filled_shells": {"Rb 4p": {"electrons_per_atom": 6.0, "centre_eV": -6.47, "lower_mark_eV": -6.5, "upper_mark_eV": -6.3}, "Ba 5p": {"electrons_per_atom": 5.9, "centre_eV": -8.22, "lower_mark_eV": -8.4, "upper_mark_eV": -6.9}, "F 2p": {"electrons_per_atom": 5.8, "centre_eV": -0.82, "lower_mark_eV": -1.5, "upper_mark_eV": -0.3}}, "states_at_the_fermi_level_per_eV_per_atom": 0.33, "mean_states_per_eV_per_atom_in_ranges_from_the_fermi_level": {"−1.5 to 0 eV": 2.48, "−0.3 to 0 eV": 1.32, "0 to 0.3 eV": 0.22, "0 to 1.5 eV": 0.044}, "shares_at_the_fermi_level_percent": {"F 2p": 98, "the rest": 2}, "states_at_the_fermi_level_per_eV_per_atom_of_its_element": {"Ba 5d": 0.005, "F 2p": 0.48}}, "structure": {"cell": {"a": 4.372, "c": 32.151}, "sites": [["Rb", "2a", 0, 0, 0], ["Ba", "4e", 0, 0, 0.2017], ["Ba", "4e", 0, 0, 0.3949], ["F", "4d", 0, 0.5, 0.25], ["F", "8g", 0, 0.5, 0.0575], ["F", "8g", 0, 0.5, 0.1535]], "relaxed_in": "r²SCAN", "starting_structure": "a calculated one from the Alexandria database"}, "ground_state": {"method": "r²SCAN", "program": "our DFT code", "energy_above_hull_meV_per_atom": 56, "magnetic_order": "antiferromagnetic", "kind_of_order_is_decided_in_this_method": false}, "notes_on_the_results": {"notes": ["Within 1.5 eV of the Fermi level the density of states, per eV and atom and averaged over about 0.1 eV, is highest (3.75) at −0.45 eV. It stays above half of that from −1.43 to −0.23 eV. Within 1.5 eV of the Fermi level it is lowest (0.000) at the upper end of that range.", "The remaining notes are on the crystal's structure and ground state.", "The magnetic order is undecided, since the lowest states are too close to rank with confidence.", "A distortion to a lower symmetry strains the crystal by up to 2.2%, which is averaged out in the structure that is given.", "The ground state's Fermi level lies about 0.2 eV below a gap of about 7.1 eV, with 1 hole between them for every 15 atoms. The crystal's carriers and moments are those of holes in its anions' p bands. A functional without exact exchange spreads such holes too far, and so can a hybrid on the same symmetric structure. A real crystal would probably trap them, on single anions or in bonds between two, and not be a magnetic metal."]}, "run_times": {"this_property": ["Our DFT code, r²SCAN single point with density of states, 2 runs (30 atoms, 6×6×6 k-mesh, 11×11×11 k-mesh for the density of states, spin-polarised): 19 to 33 min each on 16 vCPUs (Intel Xeon).", "Of these, the runs added for the analysis of the shells (methods run: r²SCAN) used 8.9 vCPU-hours.", "Of these, the runs added for the analysis of the Fermi level (methods run: r²SCAN) used 5.1 vCPU-hours.", "A calculation may also rest on runs that weren't added for it."]}}